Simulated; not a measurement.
{"material": "I4/mcm Ta₂Ni(110) on Im-3m Ta(110)", "family": "joints between two conductors", "design": {"substrate": "Ta", "film": "Ta2Ni", "fit": 1}, "method": "One abrupt interface between two stoichiometric slabs in vacuum, at 0 K, with the film strained to the substrate. Indices are on the axes of each space group's standard setting. Each crystal was relaxed beforehand in r²SCAN+rVV10 in VASP. The learned potential PET-MAD ranked its faces and endings, and with D3 chose the arrangement, and but for magnetic metals and some other magnets set the film's thinning and inner displacements and each slab's far face, which DFT holds as they are. r²SCAN+rVV10 in our DFT code (PAW, 480 eV, dipole correction) relaxed up to 6 Å on each side of the interface, and the same atoms of each slab alone, for up to three pairs of endings. The values are those of the pair with the highest work of separation less the cost of its two cuts, which is the potential's less what the bare slabs gain in DFT.", "check_against_measurements": {"summary": "The works were compared with published values for 30 pairs. The 6 pairs of solid elements, whose values rest on estimated surface energies, were 0.27 J/m² off (root mean square), but the 24 of a metal on a carbide, nitride or boride, mostly measured as liquid drops and then raised by 28% (the median by which the solid metals' calculated surface energies exceed their liquids' measured surface tensions), were 1.3 J/m² too high on average, and their differences hardly beat predicting none (1.15 against 1.26 J/m²). The work functions of 41 faces, nearly all of elements, were 0.31 eV off, and 0.11 eV too low on average. Works between other compounds, and the distance, are unchecked. About a fifth of the library was added after this comparison: most of its magnets, ordered alloys and semimetals, every crystal of over 24 atoms, and those with Pr, Nd or a noble gas.", "properties": {"work of separation": {"bar": "missed, with an error in a change of 1.18 J/m², against a bar of 0.45 and 1.44 for predicting no change", "least_change_taken_as_resolved": "1.45 J/m²"}, "contact potential": {"bar": "missed, with an error in a change of 0.41 eV, against a bar of 0.30 and 0.82 for predicting no change", "least_change_taken_as_resolved": "0.45 eV"}}}, "warnings": ["Nothing tests how far the two crystals would react in time, or whether this interface could be grown. Other faces, endings or oxygen contents can give very different values."], "substrate": {"formula": "Ta", "space_group": "Im-3m", "lattice_lengths_A": [3.294, 3.294, 3.294], "face": "(110)", "cells_in_the_ending": 1, "outer_planes_before_relaxing": "Ta, Ta at 2.3 Å", "bare_work_function_eV": 4.97}, "film": {"formula": "Ta2Ni", "space_group": "I4/mcm", "lattice_lengths_A": [6.167, 6.167, 4.831], "face": "(110)", "cells_in_the_ending": 1, "outer_planes_before_relaxing": "Ta₂, Ta at 1.4 Å, Ni₂ at 2.2 Å, Ta at 3.0 Å", "on_the_relaxed_bare_face": "each element's outermost atom lies at a depth of 0.0 Å for Ta and 2.1 Å for Ni", "note": "The lattice lengths are the unstrained crystal's, and the bare levels the strained film's.", "bare_work_function_eV": 3.96}, "fit": "4 cells of Ta₂Ni(110) on 11 of Ta(110), with [1-13] along [1-15], in 84.4 Å² and 127 atoms; the film is strained by +1.8% and −1.7% in the plane and +0.0% along its normal", "values": {"work_of_separation_J_per_m2": 5.14, "shortest_distance_across_A": 2.64, "contact_potential_eV": -1.0}, "standard_errors": {}, "definitions": {"work_of_separation_J_per_m2": "The energy to part the interface into two relaxed slabs, with the film still strained.", "shortest_distance_across_A": "The shortest distance between an atom of the substrate and one of the film.", "contact_potential_eV": "The film's work function less the substrate's, on the bare faces that join."}, "search": ["the learned potential PET-MAD, with D3's dispersion, relaxed 30 placings of 3 pairs of endings, and has a work of separation of 5.24 J/m² for this one", "Ta₂Ni ends, before relaxing and in one cell of its face, in Ta₂, Ta at 1.4 Å, Ni₂ at 2.2 Å, Ta at 3.0 Å"], "other_endings": ["in the same DFT with Ta₂Ni ending in Ni₂, Ta at 0.8 Å, Ta₂ at 2.2 Å, which ranks 0.65 J/m² behind: contact potential −0.61 eV and work of separation 4.71 J/m², with a bare work function of 4.36 eV for Ta₂Ni and Ni–Ta nearest across (its joined cell's furthest atom, of Ni, moved 0.54 Å)", "in the same DFT with Ta₂Ni ending in Ta, Ni₂ at 0.8 Å, Ta at 1.6 Å, Ta₂ at 3.0 Å, which ranks 0.79 J/m² behind: contact potential −0.96 eV and work of separation 4.37 J/m², with a bare work function of 4.01 eV for Ta₂Ni and Ni–Ta nearest across (its joined cell's furthest atom, of Ta, moved 0.43 Å)"], "bonding": "shortest distance across 2.64 Å (Ta–Ta, the film's atom first); contacts within 1.17 times their covalent radii and 0.7 Å of both atoms' shortest: Ta–Ta 30.8 per nm² at 2.64–3.32 Å", "structure": {"cell_A": [[-2.853, -8.069, 0.0], [9.509, -2.69, 0.0], [0.0, 0.0, 35.84]], "symbols": "Ta Ta Ta Ta Ta Ta Ta Ta Ta Ta Ta Ta Ta Ta Ta Ta Ta Ta Ta Ta Ta Ta Ta Ta Ta Ta Ta Ta Ta Ta Ta Ta Ta Ta Ta Ta Ta Ta Ta Ta Ta Ta Ta Ta Ta Ta Ta Ta Ta Ta Ta Ta Ta Ta Ta Ta Ni Ni Ta Ta Ta Ta Ni Ni Ta Ta Ta Ta Ni Ni Ta Ta Ta Ta Ni Ni Ta Ta Ta Ta Ni Ni Ta Ta Ta Ta Ni Ni Ta Ta Ta Ta Ni Ni Ta Ta Ta Ta Ni Ni Ta Ta Ta Ta Ni Ni Ta Ta Ta Ta Ni Ni Ta Ta Ta Ta Ni Ni Ta Ta Ta Ta Ni Ni Ta Ta Ta", "substrate_atoms": 55, "positions_from_the_learned_potential_A": [[0.0, -8.07, 6.58], [0.95, -6.72, 8.79], [0.0, -8.07, 11.15], [0.96, -6.74, 13.51], [0.09, -7.98, 16.11], [-0.95, -5.38, 6.58], [0.0, -4.04, 8.79], [-0.95, -5.38, 11.15], [0.02, -4.03, 13.42], [-0.94, -5.39, 15.59], [2.85, -8.07, 6.58], [3.8, -6.72, 8.79], [2.85, -8.07, 11.15], [3.81, -6.73, 13.49], [2.86, -8.11, 15.79], [1.9, -5.38, 6.58], [2.85, -4.04, 8.79], [1.9, -5.38, 11.15], [2.87, -4.03, 13.47], [1.97, -5.31, 15.81], [0.95, -2.69, 6.58], [1.9, -1.35, 8.79], [0.95, -2.69, 11.15], [1.93, -1.32, 13.49], [0.79, -2.74, 15.63], [0.0, -0.0, 6.58], [-1.9, -6.72, 8.79], [0.0, -0.0, 11.15], [-1.92, -6.73, 13.42], [-2.69, -8.03, 15.63], [5.71, -8.07, 6.58], [6.66, -6.72, 8.79], [5.71, -8.07, 11.15], [6.66, -6.71, 13.51], [5.65, -8.14, 15.81], [4.76, -5.38, 6.58], [5.71, -4.04, 8.79], [4.75, -5.38, 11.15], [5.71, -4.03, 13.5], [4.76, -5.35, 15.79], [3.8, -2.69, 6.58], [4.75, -1.35, 8.79], [3.8, -2.69, 11.15], [4.75, -1.35, 13.5], [3.73, -2.74, 15.81], [7.61, -5.38, 6.58], [8.56, -4.04, 8.79], [7.61, -5.38, 11.15], [8.53, -4.06, 13.48], [7.53, -5.48, 16.11], [6.66, -2.69, 6.58], [4.75, -9.41, 8.79], [6.66, -2.69, 11.15], [4.74, -9.43, 13.47], [6.75, -2.65, 15.81], [2.87, -2.03, 29.26], [1.44, -6.06, 28.79], [0.96, -3.71, 28.81], [3.34, -4.38, 27.93], [1.51, -2.36, 26.59], [4.22, -1.7, 26.59], [3.34, -4.38, 25.22], [0.96, -3.71, 24.44], [1.44, -6.06, 24.45], [2.87, -2.03, 23.66], [1.99, -4.69, 22.3], [4.69, -4.05, 22.3], [2.88, -2.03, 20.89], [1.45, -6.01, 20.16], [1.01, -3.68, 20.12], [3.35, -4.34, 18.96], [1.65, -2.2, 18.07], [4.36, -1.54, 18.1], [7.62, -3.37, 29.26], [6.19, -7.4, 28.79], [5.72, -5.05, 28.81], [8.09, -5.72, 27.93], [6.26, -3.7, 26.59], [8.97, -3.04, 26.59], [8.1, -5.72, 25.22], [5.72, -5.05, 24.44], [6.19, -7.4, 24.45], [7.62, -3.37, 23.66], [6.74, -6.06, 22.3], [-0.07, -2.71, 22.28], [7.61, -3.37, 20.89], [6.18, -7.46, 20.16], [5.67, -5.08, 20.18], [8.07, -5.76, 19.28], [6.13, -3.85, 18.11], [8.84, -3.2, 18.07], [3.82, -6.73, 29.26], [5.24, -2.7, 28.79], [1.91, -8.41, 28.81], [4.29, -9.09, 27.93], [2.46, -7.06, 26.59], [5.17, -6.41, 26.59], [4.29, -9.08, 25.22], [1.91, -8.41, 24.44], [5.24, -2.7, 24.45], [3.82, -6.73, 23.66], [2.94, -9.42, 22.3], [5.64, -8.77, 22.3], [3.82, -6.73, 20.89], [5.24, -2.7, 20.14], [1.96, -8.38, 20.18], [4.28, -9.12, 18.97], [2.4, -6.93, 18.13], [5.23, -6.54, 18.13], [-0.94, -5.39, 29.26], [0.49, -1.35, 28.79], [6.67, -9.76, 28.81], [-0.47, -7.74, 27.93], [7.22, -8.41, 26.59], [0.41, -5.06, 26.59], [-0.46, -7.74, 25.22], [6.67, -9.76, 24.44], [0.49, -1.35, 24.45], [-0.94, -5.39, 23.66], [-1.81, -8.07, 22.28], [0.89, -7.41, 22.3], [-0.94, -5.39, 20.91], [0.49, -1.35, 20.13], [6.63, -9.79, 20.12], [-0.44, -7.71, 19.28], [7.28, -8.53, 18.05], [0.35, -4.93, 18.05]], "relaxed_positions_A": [[0.0, -8.07, 6.58], [0.95, -6.72, 8.79], [0.0, -8.07, 11.15], [0.96, -6.75, 13.5], [0.07, -8.01, 16.13], [-0.95, -5.38, 6.58], [0.0, -4.04, 8.79], [-0.95, -5.38, 11.15], [0.02, -4.04, 13.42], [-0.95, -5.38, 15.63], [2.85, -8.07, 6.58], [3.8, -6.72, 8.79], [2.85, -8.07, 11.15], [3.8, -6.73, 13.49], [2.86, -8.12, 15.81], [1.9, -5.38, 6.58], [2.85, -4.04, 8.79], [1.9, -5.38, 11.15], [2.89, -4.03, 13.45], [1.96, -5.36, 15.84], [0.95, -2.69, 6.58], [1.9, -1.35, 8.79], [0.95, -2.69, 11.15], [1.92, -1.34, 13.45], [0.82, -2.74, 15.65], [0.0, -0.0, 6.58], [-1.9, -6.72, 8.79], [0.0, 0.0, 11.15], [-1.92, -6.72, 13.42], [-2.71, -8.03, 15.64], [5.71, -8.07, 6.58], [6.66, -6.72, 8.79], [5.71, -8.07, 11.15], [6.65, -6.7, 13.5], [5.65, -8.1, 15.84], [4.76, -5.38, 6.58], [5.71, -4.04, 8.79], [4.75, -5.38, 11.15], [5.71, -4.02, 13.47], [4.75, -5.33, 15.81], [3.8, -2.69, 6.58], [4.75, -1.35, 8.79], [3.8, -2.69, 11.15], [4.75, -1.37, 13.47], [3.72, -2.74, 15.82], [7.61, -5.38, 6.58], [8.56, -4.04, 8.79], [7.61, -5.38, 11.15], [8.54, -4.05, 13.45], [7.54, -5.45, 16.13], [6.66, -2.69, 6.58], [4.75, -9.41, 8.79], [6.66, -2.69, 11.15], [4.72, -9.42, 13.45], [6.74, -2.65, 15.82], [2.86, -2.02, 29.34], [1.44, -6.06, 28.86], [0.96, -3.7, 28.89], [3.34, -4.38, 28.0], [1.51, -2.35, 26.67], [4.21, -1.7, 26.67], [3.34, -4.38, 25.3], [0.96, -3.7, 24.52], [1.43, -6.06, 24.53], [2.86, -2.03, 23.73], [1.98, -4.69, 22.37], [4.69, -4.05, 22.38], [2.88, -2.03, 20.93], [1.44, -6.02, 20.21], [1.01, -3.68, 20.18], [3.33, -4.35, 19.01], [1.63, -2.19, 18.1], [4.35, -1.54, 18.13], [7.62, -3.37, 29.34], [6.19, -7.4, 28.86], [5.72, -5.05, 28.89], [8.09, -5.72, 28.0], [6.26, -3.7, 26.67], [8.97, -3.04, 26.67], [8.09, -5.72, 25.3], [5.71, -5.05, 24.52], [6.19, -7.4, 24.53], [7.62, -3.37, 23.73], [6.74, -6.05, 22.38], [-0.06, -2.71, 22.35], [7.6, -3.36, 20.93], [6.19, -7.44, 20.21], [5.67, -5.07, 20.24], [8.08, -5.74, 19.31], [6.13, -3.85, 18.14], [8.84, -3.2, 18.1], [3.81, -6.73, 29.34], [5.24, -2.7, 28.86], [1.91, -8.41, 28.89], [4.29, -9.09, 28.0], [2.46, -7.06, 26.67], [5.16, -6.4, 26.67], [4.29, -9.08, 25.3], [1.91, -8.41, 24.52], [5.24, -2.7, 24.53], [3.81, -6.73, 23.73], [2.94, -9.42, 22.38], [5.64, -8.77, 22.37], [3.81, -6.73, 20.93], [5.24, -2.7, 20.19], [1.96, -8.4, 20.24], [4.29, -9.11, 19.01], [2.4, -6.94, 18.17], [5.22, -6.52, 18.17], [-0.94, -5.39, 29.34], [0.49, -1.35, 28.86], [6.67, -9.76, 28.89], [-0.47, -7.74, 28.0], [7.21, -8.41, 26.67], [0.41, -5.06, 26.67], [-0.46, -7.74, 25.3], [6.66, -9.76, 24.52], [0.48, -1.35, 24.53], [-0.94, -5.39, 23.73], [-1.82, -8.06, 22.35], [0.89, -7.41, 22.37], [-0.94, -5.39, 20.95], [0.48, -1.35, 20.19], [6.62, -9.78, 20.18], [-0.46, -7.72, 19.31], [7.26, -8.52, 18.08], [0.36, -4.94, 18.09]], "largest_force_eV_per_A": 0.023}, "run_times": ["structure search with the learned potential PET-MAD and D3 (127 atoms): 125 s on 16 vCPUs (Intel Xeon).", "r²SCAN+rVV10 relaxation of a slab in our DFT code, 7 runs (55 to 127 atoms): 67 to 496 s each on 16 vCPUs (Intel Xeon).", "r²SCAN+rVV10 single point of a slab in our DFT code, 7 runs (55 to 127 atoms): 60 to 596 s each on 16 vCPUs (Intel Xeon)."]}